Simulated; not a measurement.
{"formula": "Sr2CeNpS6", "space_group": "P2_1/c", "property": "Mössbauer parameters", "of": {"nucleus": "237Np"}, "method": {"name": "r²SCAN+rVV10", "program": "dft", "known_error": "In our tests its isomer shifts missed 6 measured ones by 6 mm/s on average, of a range of 92."}, "notes": ["The parameters are for atoms at rest. They are calculated with harder PAW data than usual. Velocities are for the γ ray of 59.54 keV. The coupling is eQVzz, for the ground level's tabulated quadrupole moment Q of +3886 mb (Stone, IAEA, INDC(NDS)-0833, 2021).", "The isomer shift is against NpAl₂, from the density at the nucleus by a straight line that is fitted to the measured shifts of 6 sites. So few sites, of which only one is in a metal, make the known error itself unsure. The one of Np(VI) was missed by 16 mm/s when it was left out of the fit. We haven't compared this nucleus's calculated couplings with measured ones.", "Spin–orbit coupling is left out, which can move the gradients at and beside Ce and Np. In our tests it moved some heavy elements' by next to nothing, and Bi's in Bi₂Se₃ by over half.", "The gradients are those of the magnetic state, whose order, uneven filling of the orbitals or slight distortion can give a site a gradient or an asymmetry that the structure's symmetry forbids.", "The remaining notes are on the crystal's structure and ground state.", "r²SCAN leaves the 4f electron of trivalent Ce at the Fermi level, which can make an insulator a metal. A partly filled 4f shell has several states in r²SCAN, and a calculation can end in one that is up to 0.1 eV per atom above the lowest.", "A partly filled 5f shell has several states in r²SCAN, and a calculation can end in one that is up to 0.1 eV per atom above the lowest, with another gap and another ranking of the magnetic orders.", "The ground state's moments on neptunium are the spins alone, without the orbital moments that spin–orbit coupling brings. The real moments on neptunium, and their order, may be quite different, or they may vanish.", "r²SCAN puts the filled 5f levels of neptunium too high and the empty ones too low, so the real gap may be much wider than r²SCAN's.", "With spin–orbit coupling a gap in r²SCAN+rVV10 is usually too narrow, so it needn't be nearer the real one than the gap without.", "r²SCAN+rVV10 can choose the wrong magnetic order, or give one to a crystal that really has none."], "caution": "The crystal's structure or ground state is in some doubt; see the notes after the results.", "values": {"sites": {"Np": {"isomer_shift_mm_per_s": -6, "quadrupole_coupling_mm_per_s": null}}}, "structure": {"cell": {"a": 6.927, "b": 7.467, "c": 12.282, "beta": 124.32}, "sites": [["Sr", "4e", 0.2777, 0.0813, 0.75], ["Ce", "2a", 0, 0, 0], ["Np", "2d", 0.5, 0, 0.5], ["S", "4e", 0.1322, 0.041, 0.2517], ["S", "4e", 0.2511, 0.6918, 0.0622], ["S", "4e", 0.377, 0.195, 0.0624]], "relaxed_in": "r²SCAN+rVV10", "starting_structure": "a calculated one from the Alexandria database"}, "ground_state": {"method": "r²SCAN+rVV10", "program": "dft", "energy_above_hull_meV_per_atom": 45, "magnetic_order": "ferromagnetic", "kind_of_order_is_decided_in_this_method": false}, "notes_on_the_results": {"notes": ["At Np the calculation gives a quadrupole coupling eQVzz of −12.56 mm/s, from Vzz = −6.42 at 42° to its shortest bond (to S) and η = 0.49, with Vzz in 10²¹ V/m².", "No quadrupole coupling is given as a value, since the f shell may be partly filled, and this calculation can't be relied on for which of its orbitals are filled.", "No hyperfine field is given, since at Np it usually comes mostly from the 5f electrons' orbital moment, which needs spin–orbit coupling.", "The remaining notes are on the crystal's structure and ground state.", "The magnetic order is undecided, since the lowest states are too close to rank with confidence.", "The gap depends on the order: in r²SCAN+rVV10 and on the same k-points, another state, with opposed spins and no net moment, has a gap that is 0.15 eV wider.", "Its Ce comes out tetravalent, with no moment, which is doubtful in a compound without N, O, F or Cl: in our tests Ce was trivalent in all 30 such compounds that had a gap and a measured structure, though most of their formulas ask for that. So the real crystal, if it exists, may have moments on Ce, and then a narrower gap or none, whatever the method's usual error."]}, "run_times": {"this_property": ["r²SCAN+rVV10 single point with electric field gradients (20 atoms, 72 k-points, spin-polarised, 800 eV cutoff): 6.3 min on 16 vCPUs (Intel Xeon)."]}}